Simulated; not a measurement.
{"formula": "BaRuO3", "space_group": "P6_3/mmc", "property": "lattice thermal conductivity", "of": {"temperature_K": 300}, "method": {"name": "the phonons' Boltzmann equation with three-phonon, four-phonon and isotope scattering but none by electrons or spins, and wave-like tunnelling between branches, on forces from r²SCAN", "program": "The DFT code, phono3py 4.13 and FourPhonon 1.3, with our own scripts for the force constants", "known_error": "In our test on six metals, against the lattice's part in published calculations that have the electrons' scattering, three came within 15% and three were about 2 to 4 times too high, and four carbides and nitrides that we checked for their high values were 4 to 9 times too high."}, "notes": ["The crystal is taken as perfectly ordered, and any mixing of its elements on one kind of site, as in a solid solution, would usually lower the conductivity, and greatly if their masses differ widely.", "The conductivity is a mean over directions, for the perfect lattice as it is at 0 K, whether or not that survives to this temperature.", "The force constants were fitted to the forces in 46 randomly displaced supercells, without the long-range forces of Born charges, which need a gap.", "The forces are those of its antiferromagnetic order at 0 K. Heat that the spins carry is left out, and so is their scattering of phonons.", "In r²SCAN the crystal has no gap, or one of under 0.1 eV. Heat that electrons carry, which is most of a good metal's, is left out, and so is their scattering of phonons. In our test, InAs, InSb and black phosphorus, whose calculated gaps are under 0.1 eV, came within 13% of their measured conductivities. Cu, TiC and θ-TaN came within 15% of the lattice's part in published calculations that have that scattering, but W was 4 times as high. Al was about 2 to 3.5 times as high as published even without it.", "The strongest bonds set the cubic forces' share, which says little of a loosely held atom.", "The carriers' medians are weighted by the heat that each mode carries, and that of the free path needn't be the product of the other two. These medians follow whichever modes still carry the heat, so more scattering can raise them.", "Branches are counted from the lowest at each wavevector.", "The phonons' mesh has 405 wavevectors, and a listed mode's share of the heat is that of all its equivalent wavevectors together. The modes nearest Γ also stand for the longer waves that the mesh misses, so their shares, and those of the lowest frequencies, depend on the mesh.", "Tunnelling between branches is in the conductivity, and is left out of the shares of the heat and of the medians. Tunnelling isn't calculated again for any figure in grains, with one isotope or without four-phonon scattering.", "The grains' walls are taken to scatter every phonon.", "The heat capacity and the diffusivity too are the vibrations' alone.", "The supercells' electrons are smeared by 0.2 eV, which weakens any anomaly that comes from the Fermi surface.", "Wavevectors q are in the reciprocal axes of the conventional cell.", "The remaining notes are on the crystal's structure and ground state.", "Without a U, r²SCAN can turn an insulating oxide or halide with moments into a metal.", "r²SCAN can give a metal moments that are too large, or that the real one lacks, and can choose the wrong order."], "caution": "The crystal's structure or ground state is in some doubt; see the notes after the results.", "structure": {"cell": {"a": 5.748, "c": 9.54}, "sites": [["Ba", "2a", 0, 0, 0], ["Ba", "2c", "1/3", "2/3", 0.25], ["Ru", "4f", "1/3", "2/3", 0.6152], ["O", "6g", 0.5, 0, 0], ["O", "6h", 0.821, 0.642, 0.25]], "relaxed_in": "r²SCAN", "starting_structure": "a calculated one from the Materials Project"}, "values": {"conductivity_W_per_m_K": 3.3, "conductivity_by_axis_W_per_m_K": {"a": 3.5, "b": 3.5, "c": 3.0}, "isotopically_pure_conductivity_W_per_m_K": 3.4, "conductivity_in_100_nm_grains_W_per_m_K": 2.6, "lattice_thermal_diffusivity_mm2_per_s": 1.3, "isochoric_heat_capacity_MJ_per_m3_K": 2.51, "heat_carriers": {"median_free_path_nm": 14, "median_speed_km_per_s": 2.2, "median_lifetime_ps": 6.6, "percent_of_heat_capacity_that_carries_half_the_heat": 1.6}, "frequency_below_which_heat_is_carried_cm-1": {"50%": 65, "90%": 219}, "percent_of_heat_by_frequency_cm-1": {"0 to 50": 42, "50 to 100": 28, "100 to 150": 11, "150 to 200": 7, "200 to 250": 4, "250 to 300": 2, "300 to 350": 1, "over 350": 5}, "percent_of_heat_by_branch": {"1": 12, "2": 17, "3": 20, "4": 5, "5": 6, "6": 5, "7 to 60": 34}, "modes_that_carry_the_most_heat": [{"branch": 3, "at": "q = (1/9, 0, 0)", "equivalent_wavevectors": 6, "frequency_cm-1": 39, "speed_km_per_s": 5.0, "lifetime_ps": 23, "percent_of_heat": 7.7}, {"branch": 2, "at": "q = (1/9, 0, 0)", "equivalent_wavevectors": 6, "frequency_cm-1": 22, "speed_km_per_s": 2.9, "lifetime_ps": 55, "percent_of_heat": 6.0}, {"branch": 2, "at": "q = (1/9, 0, 1/5)", "equivalent_wavevectors": 12, "frequency_cm-1": 30, "speed_km_per_s": 2.6, "lifetime_ps": 25, "percent_of_heat": 3.9}, {"branch": 3, "at": "q = (1/9, 0, 1/5)", "equivalent_wavevectors": 12, "frequency_cm-1": 47, "speed_km_per_s": 3.7, "lifetime_ps": 12, "percent_of_heat": 3.8}, {"branch": 1, "at": "q = (1/9, 0, 1/5)", "equivalent_wavevectors": 12, "frequency_cm-1": 29, "speed_km_per_s": 2.7, "lifetime_ps": 21, "percent_of_heat": 3.4}, {"branch": 1, "at": "q = (1/9, 0, 0)", "equivalent_wavevectors": 6, "frequency_cm-1": 20, "speed_km_per_s": 2.5, "lifetime_ps": 38, "percent_of_heat": 3.3}, {"branch": 3, "at": "q = (0, 0, 1/5)", "equivalent_wavevectors": 2, "frequency_cm-1": 33, "speed_km_per_s": 3.8, "lifetime_ps": 21, "percent_of_heat": 1.4}, {"branch": 2, "at": "q = (1/9, 1/9, 1/5)", "equivalent_wavevectors": 12, "frequency_cm-1": 41, "speed_km_per_s": 2.6, "lifetime_ps": 11, "percent_of_heat": 1.4}], "heat_capacity_weighted_anharmonic_linewidth_percent_of_frequency": 1.9, "cubic_forces_at_classical_thermal_displacements_percent_of_harmonic": 19, "four_phonon_percent_of_heat_carrying_phonons_scattering": 12, "tunnelling_percent_of_conductivity": 8}, "ground_state": {"method": "r²SCAN", "program": "dft", "energy_above_hull_meV_per_atom": 0, "magnetic_order": "antiferromagnetic"}, "notes_on_the_results": {"notes": ["The conductivity would be 14% higher without four-phonon scattering, and 1% lower in the relaxation-time approximation.", "Our own correction for the longest sound waves, which phono3py's mesh samples poorly, gives 12% of the conductivity.", "A separate calculation of its harmonic spectrum, by frozen waves, found no imaginary mode at its own wavevectors.", "The remaining notes are on the crystal's structure and ground state.", "The Ru ions lie on a symmetry axis and, by a rough count from the net moment, may have their d level partly filled, and no run started from a Jahn–Teller distortion that alternates from ion to ion. So r²SCAN could have missed a gap that needs such a distortion, or an order of the orbitals or charges.", "The ground state leaves out spin–orbit coupling, which is strong on Ru, and can change or remove the moments, and with them the order and any gap."]}, "run_times": {"this_property": ["Drawing of randomly displaced supercells: 2 s on 4 vCPUs (Intel Xeon).", "r²SCAN single point, 52 runs (spin-polarised): from 3.1 min (60 atoms, 3×3×3 k-mesh) to 49 min (100 atoms, 30 k-points) on 16 vCPUs, summing to 11 h.", "r²SCAN single point, 2 runs (100 atoms, 48 k-points, spin-polarised): 22 to 25 min each on 32 vCPUs.", "phono3py and FourPhonon, phonon Boltzmann transport with three-phonon scattering and randomly sampled four-phonon processes, after a fit of force constants to given forces (20 atoms, 405 three-phonon q-points): 2.7 min on 16 vCPUs (Intel Xeon).", "Together these used 201 vCPU-hours."]}}